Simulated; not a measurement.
{"formula": "BiCu2F6", "space_group": "P-1", "property": "electric field gradients and quadrupole couplings", "method": {"name": "r²SCAN+U (U = 3 eV on Cu)", "program": "dft", "known_error": "In our tests on 74 crystals, none a known magnet or with a U, 83 quadrupole couplings lay typically 10% from the measured ones, but small ones can be far off, and in four salts with nearly degenerate d orbitals Fe's Mössbauer splittings were mostly 1.6 to 3 times too large."}, "notes": ["The gradients are for atoms at rest. Vzz is the tensor's principal value of largest size. A coupling is the size of eQVzz/h, for the isotope's tabulated quadrupole moment Q (Stone, IAEA, INDC(NDS)-0833, 2021, and for Bi arXiv:2503.19488). A site's number counts its element's sites in the structure's order. The gradients are calculated with harder PAW data than usual, which can change the gradients at elements other than Bi by about a tenth.", "Spin–orbit coupling is left out, which can move the gradients at and beside Bi. In our tests it moved some heavy elements' by next to nothing, and Bi's in Bi₂Se₃ by over half.", "The gradients are those of the magnetic state, whose order, uneven filling of the orbitals or slight distortion can give a site a gradient or an asymmetry that the structure's symmetry forbids. Where it makes a site's atoms differ, the largest is given. An NQR line leaves out the hyperfine field of that order, which would split it.", "The remaining notes are on the crystal's structure and ground state.", "In our tests on five chlorides and bromides, the gap in r²SCAN with a U was up to 1.5 eV too narrow. We have tested no fluoride, whose gap may be several eV too narrow.", "r²SCAN+U can choose the wrong magnetic order, or give one to a crystal that really has none.", "Where Cu is beyond divalent, the gap and the moments can be false: r²SCAN with a U gave both to LaCuO₃, whose films are paramagnetic metals (Wang et al., arXiv:2504.07369, 2025).", "With a U, an order of the d orbitals can distort a crystal far more than it really does."], "caution": "Some of these results are doubtful; see the notes after them.", "values": {"sites": {"Bi": {"Vzz_1e21_V_per_m2": -9.31, "asymmetry": 0.79, "Vzz_axis": "at 51° to its shortest bond (to F)", "isotope": "209Bi", "quadrupole_coupling_size_MHz": 95.0, "highest_NQR_line_MHz": 15.0}, "Cu1": {"Vzz_1e21_V_per_m2": -21.1, "asymmetry": 0.39, "isotope": "63Cu", "quadrupole_coupling_size_MHz": 112, "highest_NQR_line_MHz": 57.4}, "Cu2": {"Vzz_1e21_V_per_m2": 3.12, "asymmetry": 0.76, "isotope": "63Cu", "quadrupole_coupling_size_MHz": 16.6, "highest_NQR_line_MHz": 9.06}, "F1": {"Vzz_1e21_V_per_m2": -8.5, "asymmetry": 0.94}, "F2": {"Vzz_1e21_V_per_m2": -6.03, "asymmetry": 0.11}, "F3": {"Vzz_1e21_V_per_m2": 8.72, "asymmetry": 0.79}, "F4": {"Vzz_1e21_V_per_m2": 7.07, "asymmetry": 0.53}, "F5": {"Vzz_1e21_V_per_m2": -7.65, "asymmetry": 0.6}, "F6": {"Vzz_1e21_V_per_m2": -7.34, "asymmetry": 0.96}}}, "structure": {"cell": {"a": 5.427, "b": 6.723, "c": 7.831, "alpha": 67.55, "beta": 88.11, "gamma": 66.73}, "sites": [["Bi", "2i", 0.0257, 0.0157, 0.2504], ["Cu", "2i", 0.3397, 0.2906, 0.8606], ["Cu", "2i", 0.3548, 0.3444, 0.3651], ["F", "2i", 0.0017, 0.35, 0.7357], ["F", "2i", 0.1772, 0.098, 0.4763], ["F", "2i", 0.2094, 0.269, 0.096], ["F", "2i", 0.2858, 0.8901, 0.0077], ["F", "2i", 0.3188, 0.6442, 0.7709], ["F", "2i", 0.4879, 0.7413, 0.3534]], "relaxed_in": "r²SCAN+U (U = 3 eV on Cu)", "starting_structure": "a calculated one from the Alexandria database"}, "ground_state": {"method": "r²SCAN+U", "program": "dft", "energy_above_hull_meV_per_atom": 74, "magnetic_order": "ferromagnetic", "kind_of_order_is_decided_in_this_method": false}, "notes_on_the_results": {"notes": ["By Löwdin's projections, Bi's p orbital along the axis of Vzz holds 0.43 electrons, and the two across it 0.41 each on average. These counts move charge from anions to cations, so they compare only between sites with like neighbours, and to about 0.03 electron. In our tests an imbalance of under 0.2 electron followed the gradient poorly.", "Where the asymmetry is near 1, Vzz's sign and axis say little.", "The remaining notes are on the crystal's structure and ground state.", "The crystal's relaxation began in space group C2/m with 9 atoms in the primitive cell, and didn't keep that symmetry.", "The lowest calculated mixture of competing phases rests on the fitted energy of Cu, with which that metal's compounds are usually off by 0.1 eV for each of its atoms, and seldom by over 0.3. Alloys and other metal-rich compounds of Cu are left out in r²SCAN+U, and one of them might lower the mixture.", "The magnetic order is undecided, since the orders that were compared may have ended in different structures or states.", "The electrons with a U may settle in several states, and this is the lowest that a search found in this cell."]}, "run_times": {"this_property": ["r²SCAN+U single point with electric field gradients (36 atoms, 100 k-points, spin-polarised, 800 eV cutoff): 14 min on 16 vCPUs (Intel Xeon).", "r²SCAN+U single point (36 atoms, 100 k-points, spin-polarised): 2.9 min on 16 vCPUs (Intel Xeon).", "Together these used 4.5 vCPU-hours."]}}